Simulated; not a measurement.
{"property": "capture of carriers at a defect's level", "host": "Hf₀.₅Zr₀.₅O₂ in hafnia's polar orthorhombic form, with Hf and Zr in alternate (001) planes", "formula": "HfZrO4", "space_group": "Pc", "defect": "Pt on a site of Hf", "symbol": "Pt_Hf", "level": "(-3/-4)", "series": ["Capture at the levels of Pt_Hf in Hf₀.₅Zr₀.₅O₂ in hafnia's polar orthorhombic form, with Hf and Zr in alternate (001) planes", "Capture at the (-3/-4) level of Pt_Hf in Hf₀.₅Zr₀.₅O₂ in hafnia's polar orthorhombic form, with Hf and Zr in alternate (001) planes, alone and with a neighbouring defect", "Capture at the (-3/-4) level of defects on a site of Hf in Hf₀.₅Zr₀.₅O₂ in hafnia's polar orthorhombic form, with Hf and Zr in alternate (001) planes", "Capture at the (-3/-4) level of Pt on a cation's site, in several hosts"], "method": "Every value is calculated by DFT, and not measured, in our plane-wave PAW DFT code. Each is under its method's name: the screened hybrid HSE06; DD-r²SCAN, which is r²SCAN with a share of 1/ε∞ = 0.205 of unscreened exact exchange; the middle-range hybrid HISS; or plain r²SCAN, whose gap is too narrow. The cell has 144 sites, on r²SCAN's lattice, with one mean-value k-point and smooth cutoffs centred on 510 eV (HSE06 and HISS) and 570 eV (DD-r²SCAN and r²SCAN). Each charge's start came from a search of many sites, shapes and spins in r²SCAN and HSE06. HSE06 relaxed those starts. To find two states that a downhill path joins, one charge's structure is then given the other charge and relaxed. Each method relaxed both states at those spins, and followed each along the line through the minima, with closed shells kept unpolarised. Lower electronic states were searched for at both minima's structures, and not at the other points. The points take a looser SCF tolerance than the default, which moved a test's energy by under 0.2 meV. Where the carrier leaves its orbital on the defect, the difference of the two curves is extended as a straight line. Levels have Kumagai and Oba's correction (Phys. Rev. B 89, 195205), and count from that method's own band edges. The ions beyond the cell are added, as a second vibration that a point charge displaces, to the relaxation energies, Huang–Rhys factors, light, barriers and cross-sections. Cross-sections follow Alkauskas, Yan and Van de Walle (Phys. Rev. B 90, 075202), on each method's anharmonic curves. All take HSE06's electron–phonon coupling with the bands within 26 meV of the edge, uncorrected for the cell's charge, and a point charge's Sommerfeld factor at HSE06's harmonic mean mass. That analysis is by our own code. There is no spin–orbit coupling, dispersion term, vibrational entropy or narrowing of the gap by vibrations.", "lab_check": {"result": "This kind missed most of the marks that were set before it was compared with measurements. Only its levels passed. The figures are HSE06's, mostly for Si, Ge and GaN, and no gate oxide or silicon nitride was checked.", "levels": "Passed in HSE06 and DD-r²SCAN, and missed in the other two. 55 of 57 were found, and missed by 0.13 eV on average (10% of the gap), and by up to 0.67. DD-r²SCAN's missed by 0.13, HISS's by 0.18 and r²SCAN's by 0.28. Differences within a host missed by 0.14 eV, which is 90% of their mean size, though those over 0.2 eV had the right sign in 93% of pairs. The only three in oxides (Ga₂O₃ and ZnO) were all about 0.4 eV too shallow (34 to 71% of their depth). HSE06's gaps of GaN and AlN are 8% too narrow, and the other hybrids' 5 to 16% too wide. Oxides' gaps may be further off.", "relaxation_energies": "Missed. 20 were too large by 0.17 eV on average (53% of the measured mean), as an offset and not a factor, and the other hybrids' were larger still. In GaN about 0.07 eV of that comes from how the measured ones are defined. Changes within a host were good to 28%, and those over 0.1 eV had the right sign in 96% of pairs. Ten phonon energies were 37% too low, largely as they leave out the ions beyond the cell.", "light": "Missed. All 16 energies were too low, by 0.45 eV on average (17%; DD-r²SCAN's missed by 12% and HISS's by 11%) and by up to 1.3 in ZnO, though changes over 0.2 eV within a host all had the right sign. Ten widths in GaN were within 11% on average, but their order was unreliable.", "cross_sections": "Missed badly. 30 of 44 got a value. The 16 that release under three times their relaxation energy were off by a median factor of 10, and by up to 10⁵. The other 14 were off by a median factor of about 6,000, and by up to 10¹⁰ or more, nearly all too low, as were all 7 at attractive centres.", "barriers": "Missed. The cross-sections' own had a value for only 11, which missed by 0.02 eV on average, or as much as their size. Of the 16 classical barriers on the curves, 8 were under 0.1 eV, and the rest were 0.12 to 2.3 eV. So a high barrier or a small cross-section here doesn't show that the real capture is slow."}, "known_error": "A random sample, of 69 levels of 25 defects, was repeated in HSE06 in a cell about twice as large, at one k-point. In gaps over 2 eV the levels moved by 0.3% of the gap on average, the relaxation energies by 1.5% of their mean and the barriers by 5% of theirs. In narrower gaps those were 1.3%, 7% and 27%, the last mostly in a few cases. Cross-sections typically moved under twofold, but at worst by over 10⁵ (in Ge). By the later, fuller set of those repeats, about one in nine distances between the minima, and one in seven Huang–Rhys factors, moved by 10% or more. Searching 26 crossings in all coordinates changed their barriers by about 20% of their mean, and lowered 5 by over 0.1 eV. In a small cell, VASP's HSE06 repeated 172 sums of the two relaxation energies to 0.3% of their mean in the wider gaps, and to 0.5% in the narrower. In one more it ended in another electronic state, and was 55% higher. A barrier that rests on an extended curve is rough. Searching 47 defects again, with three times the random moves, found a state that was over 0.1 eV lower at 5 of their 154 stable charges (3%), all in oxides.", "definitions": "Q is the mass-weighted distance along the straight line from the higher charge's minimum (x = 0) to the lower's (x = 1). A charge's relaxation energy is its energy at the other's structure above its own minimum. Its phonon energy is from the cell's curvature along Q about that minimum, and its Huang–Rhys factor counts the phonons in its relaxation. A barrier on the curves is the least classical energy at which the two states meet, with the carrier at its band's edge. Tunnelling or a crossing off the line can make a real activation energy far lower, and a repulsive centre's field adds to it. Marcus's is (released − λ)²/4λ, for the mean relaxation energy λ, where the two are within twofold. A capture is inverted if it releases more than the final charge's relaxation energy. Light's energies are vertical ones, between the level and that band's edge. They're given where they lie in the gap and both charges keep the carrier on the defect, and don't show that it glows. A width is at half height, for a Gaussian. It takes one vibration along the line for all those in the cell, and so is narrower than they would give wherever soft and stiff ones both take part. A cross-section is for direct capture by many phonons alone, into one final structure, and is the coefficient over √(3kT/m), with the density-of-states mass. It leaves out capture through excited or hydrogen-like states, other vibrations, Auger capture and light, so a real one can be far larger. The carrier is taken to be in its band, though many oxides trap holes by themselves. A host's atom between the sites, with an empty site beside it, has sometimes just swung aside by about 1 Å, with its bonds whole. A small v is a vacancy.", "notes_with_values_in_HSE06_unless_they_name_another_method": ["In this host HSE06 traps a hole with no defect, about 0.35 eV from its band's edge. So a defect binds one only by as much as its level is deeper than that.", "Some of these results are doubtful; see the notes after them."], "band_gap_eV": {"HSE06": 5.62, "DD-r²SCAN": 6.33, "HISS": 6.49, "r²SCAN": 4.47}, "level_above_valence_band_eV": {"HSE06": 3.74, "DD-r²SCAN": 4.14, "HISS": 4.55, "r²SCAN": 2.89}, "distance_between_the_minima_u½Å": {"HSE06": 12.97, "DD-r²SCAN": 13.01, "HISS": 12.95, "r²SCAN": 13.15}, "longest_move_of_an_atom_Å": {"HSE06": 0.84, "DD-r²SCAN": 0.85, "HISS": 0.84, "r²SCAN": 0.85}, "part_of_each_relaxation_energy_from_ions_beyond_the_cell_eV": 0.29, "states": [{"charge": -3, "net_spin_μB": 1, "structure_in_HSE06": "One Pt lies between the sites, with 3 O at 2.00 to 2.25 Å, 1 Zr at 2.77 Å and 1 Hf at 2.94 Å. A 7-fold site of Hf is empty, 1.16 Å from the Pt. Of the host's other atoms, these have drawn together: Zr–O from 3.23 to 2.44 Å.", "relaxation_energy_eV": {"HSE06": 1.5, "DD-r²SCAN": 1.57, "HISS": 1.68, "r²SCAN": 1.35}, "phonon_energy_meV": {"HSE06": 13, "DD-r²SCAN": 13, "HISS": 14, "r²SCAN": 13}, "Huang_Rhys_factor": {"HSE06": 94.0, "DD-r²SCAN": 99.0, "HISS": 100.0, "r²SCAN": 85.0}}, {"charge": -4, "net_spin_μB": 0, "structure_in_HSE06": "One Pt lies between the sites, with 3 O at 2.01 to 2.41 Å, 1 Hf at 2.60 Å and 2 Zr at 2.72 to 2.89 Å. A 7-fold site of Hf is empty, 1.27 Å from the Pt. Of the host's other atoms, these have drawn together: Zr–O from 3.23 to 2.60 Å and O–Hf from 3.44 to 2.71 Å.", "relaxation_energy_eV": {"HSE06": 1.51, "DD-r²SCAN": 1.59, "HISS": 1.62, "r²SCAN": 1.42}, "phonon_energy_meV": {"HSE06": 18, "DD-r²SCAN": 19, "HISS": 19, "r²SCAN": 18}, "Huang_Rhys_factor": {"HSE06": 70.0, "DD-r²SCAN": 73.0, "HISS": 74.0, "r²SCAN": 67.0}}], "electron_capture": {"reaction": "Pt_Hf(-3) + e⁻ → Pt_Hf(-4)", "centre": "repulsive", "energy_released_eV": {"HSE06": 1.88, "DD-r²SCAN": 2.19, "HISS": 1.94, "r²SCAN": 1.57}, "barrier_on_the_curves_eV": {"DD-r²SCAN": "not found, as the level stops moving", "HISS": 0.09, "r²SCAN": 0.02}, "Marcus's_barrier_eV": {"HSE06": 0.02, "DD-r²SCAN": 0.06, "HISS": 0.01, "r²SCAN": 0.01}, "emitted_light_eV": {"HSE06": 0.37, "DD-r²SCAN": 0.6, "HISS": 0.32, "r²SCAN": 0.16}, "absorbed_light_that_frees_the_carrier_eV": {"HSE06": 3.38, "DD-r²SCAN": 3.76, "HISS": 3.62, "r²SCAN": 2.93}, "doubts_on_the_cross_section": "A point charge overstates the repulsion of so heavy or weakly screened a carrier.", "direct_multiphonon_cross_section_at_300_K_cm²": {"HSE06": 2.3e-20, "HISS": 1.5e-21, "r²SCAN": 7.6e-21}, "its_range_among_the_hybrids_in_decades": 1.2, "in_HSE06": {"coupling_eV_per_u½Å": 0.0025, "coupling_taken_at": "Pt_Hf(-4)", "Sommerfeld_factor_at_300_K": 1.6e-05, "coefficient_at_300_K_cm³_per_s": 2e-13, "cross_section_cm²": {"150 K": 8.4e-22, "450 K": 1.1e-19}, "its_activation_energy_near_300_K_eV": 0.11}}, "hole_capture": {"reaction": "Pt_Hf(-4) + h⁺ → Pt_Hf(-3)", "centre": "attractive", "energy_released_eV": {"HSE06": 3.74, "DD-r²SCAN": 4.14, "HISS": 4.55, "r²SCAN": 2.89}, "barrier_on_the_curves_eV": {"HSE06": "not found, as too few points count", "DD-r²SCAN": "not found, as too few points count", "HISS": "not found, as too few points count"}, "Marcus's_barrier_eV": {"HSE06": 0.83, "DD-r²SCAN": 1.04, "HISS": 1.27, "r²SCAN": 0.41}, "emitted_light_eV": {"HSE06": 2.24, "DD-r²SCAN": 2.57, "HISS": 2.87, "r²SCAN": 1.54}, "its_width_at_0_K_eV": {"HSE06": 0.41, "DD-r²SCAN": 0.41, "HISS": 0.42, "r²SCAN": 0.4}, "absorbed_light_that_frees_the_carrier_eV": {"HSE06": 5.25, "DD-r²SCAN": 5.73, "HISS": 6.17, "r²SCAN": 4.31}, "doubts_on_the_cross_section": "An attractive centre often captures much faster through its hydrogen-like states.", "direct_multiphonon_cross_section_at_300_K_cm²": {"r²SCAN": 2.4e-23}, "in_HSE06": {"coupling_eV_per_u½Å": 0.0051, "coupling_taken_at": "Pt_Hf(-4)", "Sommerfeld_factor_at_300_K": 36.0}}, "agreement_between_methods": {"the_level_lies": {"in the gap's upper half": "HSE06, DD-r²SCAN, HISS and r²SCAN"}, "the_electron's_capture_is": {"inverted": "HSE06, DD-r²SCAN, HISS and r²SCAN"}, "the_hole's_capture_is": {"inverted": "HSE06, DD-r²SCAN, HISS and r²SCAN"}, "range_of_λ_among_the_hybrids_as_percent_of_its_mean": 9}, "atoms_in_HSE06": {"orbital_that_takes_the_carrier": "By Löwdin's projections at x = 0.5 and one k-point, which can make like atoms differ, it has 62% on Pt1 (mostly d) and 9% on O3 (mostly p), and 1% on the half of the atoms that is furthest from the defect.", "bonds_and_near_distances_that_change_most_Å_from_-3_to_-4": ["Hf1–Pt1 2.943 → 3.774", "Zr2–Pt1 3.442 → 2.722", "Hf2–Pt1 3.208 → 2.603", "Zr1–O3 3.190 → 2.596", "Zr3–O1 2.441 → 2.920", "O1–Pt1 1.997 → 2.412"], "columns": "atom | place at x = 0, in Å from the defect's middle | move to x = 1, in Å | moments at x = 0 and 1, in μB | Bader charges likewise", "nearest_atoms": ["Pt1 | -0.07 0.54 0.19 | 0.82 -0.15 0.12 | 0.65 0.00 | 0.47 0.03", "O1 | -1.17 0.93 -1.44 | 0.12 0.20 0.32 | 0.01 0.00 | -1.25 -1.29", "O2 | 0.58 0.39 2.10 | -0.24 -0.19 0.16 | 0.01 0.00 | -1.24 -1.23", "O3 | 1.83 0.56 -1.03 | -0.13 0.27 -0.40 | 0.13 0.00 | -1.27 -1.26", "O4 | -1.47 -1.58 1.14 | -0.02 -0.02 -0.01 | 0.01 0.00 | -1.33 -1.32", "O5 | 1.39 -2.00 1.17 | -0.04 -0.14 0.05 | 0.00 0.00 | -1.34 -1.33", "O6 | 1.29 -2.08 -1.57 | -0.03 0.06 0.00 | 0.00 0.00 | -1.35 -1.36", "O7 | -1.69 -1.75 -1.57 | -0.01 0.04 -0.02 | 0.00 0.00 | -1.32 -1.32", "O8 | -2.12 1.20 1.72 | 0.02 0.01 -0.06 | 0.09 0.00 | -1.35 -1.37", "Hf1 | -2.52 2.13 -0.17 | -0.03 0.02 -0.04 | 0.02 0.00 | 2.74 2.75", "Hf2 | 2.68 2.15 -0.18 | -0.03 -0.02 0.10 | 0.00 0.00 | 2.74 2.67", "Zr1 | -0.29 2.15 -2.81 | 0.05 -0.10 0.16 | 0.00 0.00 | 2.72 2.71", "Zr2 | 2.37 -0.58 2.34 | -0.09 0.02 0.01 | 0.00 0.00 | 2.71 2.62", "Zr3 | -2.80 -0.44 -2.62 | -0.08 -0.06 -0.07 | 0.00 0.00 | 2.74 2.72"]}, "curves_in_HSE06": {"columns": "x | Q in u½Å | the cell's energy in eV above its own minimum, of Pt_Hf(-3) | of Pt_Hf(-4). Brackets mark a point that the curve leaves out, as one charge's electrons are changing their state there or before it, and a dash one that wasn't obtained.", "points": ["-0.69 | -8.89 | 2.622 | (3.257)", "-0.52 | -6.73 | 1.414 | 2.256", "-0.36 | -4.61 | 0.620 | 1.617", "-0.22 | -2.84 | 0.218 | 1.328", "0.00 | 0.00 | 0.000 | 1.222", "0.12 | 1.62 | 0.050 | 1.259", "0.25 | 3.24 | 0.164 | 1.272", "0.38 | 4.87 | 0.288 | 1.184", "0.50 | 6.49 | 0.398 | 0.968", "0.62 | 8.11 | 0.507 | 0.661", "0.75 | 9.73 | 0.659 | 0.342", "0.88 | 11.35 | 0.890 | 0.097", "1.00 | 12.97 | 1.217 | 0.000", "1.15 | 14.98 | 1.814 | 0.181", "1.28 | 16.58 | 2.523 | 0.619", "1.41 | 18.28 | 3.565 | 1.406", "1.55 | 20.09 | (4.982) | 2.586"]}, "repeats": {"HSE06_in_96_sites_at_one_k_point": {"level_above_valence_band_eV": 3.67, "distance_u½Å": 13.12, "relaxation_energies_eV": [1.52, 1.58], "barriers_eV": {"electron": 0.11, "hole": 2.31}, "sum_of_that_cell's_own_two_relaxation_energies_at_those_structures_eV": {"HSE06 in our DFT code": 2.438, "HSE06 in VASP 6.6.1, at 600 eV": 2.438}}}, "host_crystal": {"primitive_cell_Å": ["0.0000 5.0511 0.0000", "-0.0077 0.0000 5.0781", "5.2654 0.0000 -0.0080"], "supercell_matrix": [[-2, 1, -1], [1, -2, -1], [-1, -2, 1]], "nearest_image_Å": 12.5, "means_over_directions_in_r²SCAN": {"optical_permittivity": 4.88, "static_permittivity": 23.6, "mean_longitudinal_optical_phonon_meV": 83}, "masses_of_one_band_and_valley_in_HSE06": {"electron": {"density_of_states": 1.8, "harmonic_mean": 1.8}, "hole": {"density_of_states": 2.5, "harmonic_mean": 1.7}}}, "notes_on_the_results": {"notes_with_values_in_HSE06_unless_they_name_another_method": ["In Pt_Hf(-3), Pt has left its site.", "Pt_Hf(-3) is never the lowest charge (a negative U), by at least 0.39 eV: -2 and -4 are equal at 4.13 eV from the valence band's edge.", "In Pt_Hf(-4), Pt has left its site.", "In HSE06, DD-r²SCAN, HISS and r²SCAN an atom moves by over 0.6 Å, so one straight vibration describes the change only roughly.", "In DD-r²SCAN the level stops moving along the line before it reaches the conduction band. An excited state, which an extended curve may follow, or other motions could still take it there, so this doesn't show that electrons are captured slowly."]}, "run_times": ["HSE06 relaxation and search for lower electronic states in our DFT code, 3 runs (144 atoms): 28 to 49 s each on one H200.", "HSE06 in our DFT code: both charges' relaxations, the points of both curves, and the searches for lower electronic states, 2 runs (96 to 144 atoms): 226 to 299 s each on one H200.", "HSE06 relaxation of the perfect supercell, and band edges in the primitive cell, in our DFT code, 2 runs (96 to 144 atoms): 12 to 24 s each on one H200.", "HSE06 electron–phonon couplings with the band edges in our DFT code (144 atoms): 58 s on one H200.", "DD-r²SCAN in our DFT code: both charges' relaxations, the points of both curves, and the searches for lower electronic states (144 atoms): 374 s on one H200.", "DD-r²SCAN relaxation of the perfect supercell, and band edges in the primitive cell, in our DFT code (144 atoms): 31 s on one H200.", "HISS in our DFT code: both charges' relaxations, the points of both curves, and the searches for lower electronic states (144 atoms): 387 s on one H200.", "HISS relaxation of the perfect supercell, and band edges in the primitive cell, in our DFT code (144 atoms): 34 s on one H200.", "r²SCAN in our DFT code: both charges' relaxations, the points of both curves, and the searches for lower electronic states (144 atoms): 896 s on 32 vCPUs (AMD EPYC).", "r²SCAN relaxation of the perfect supercell, and band edges in the primitive cell, in our DFT code (144 atoms): 30 s on 32 vCPUs (AMD EPYC)."]}